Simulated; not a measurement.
{"formula": "CaPd2Sn", "space_group": "Pmmn", "property": "electric field gradients and quadrupole couplings", "method": {"name": "r²SCAN", "program": "our DFT code", "known_error": "In our tests on 74 crystals, 83 quadrupole couplings of various elements lay typically 10% from the measured ones, and within 25% four times in five, though small ones can be far off."}, "notes": ["The gradients are for atoms at rest. Vzz is the tensor's principal value of largest size. A coupling is the size of eQVzz/h, for the isotope's tabulated quadrupole moment Q (Stone, IAEA, INDC(NDS)-0833, 2021).", "Spin–orbit coupling is left out, which can move the gradients at and beside Sn. In our tests it moved some heavy elements' by next to nothing, and Bi's in Bi₂Se₃ by over half.", "The gradient at Pd is what is left of large parts that cancel. In our repeats of gradients over 0.3 × 10²¹ V/m² that passed our other checks, our DFT code's and VASP's sizes differed by over a quarter at 3 of 36 sites of Pd and 12 of 55 of Pt."], "caution": "Some of these results are doubtful; see the notes after them.", "values": {"sites": {"Ca": {"Vzz_1e21_V_per_m2": -2.51, "asymmetry": 0.23, "Vzz_axis": "along c", "isotope": "43Ca", "quadrupole_coupling_size_MHz": 2.48, "highest_NQR_line_MHz": 0.529}, "Pd": {"Vzz_1e21_V_per_m2": 8.37, "asymmetry": 0.13, "isotope": "105Pd", "quadrupole_coupling_size_MHz": 134, "highest_NQR_line_MHz": 40.0}, "Sn": {"Vzz_1e21_V_per_m2": 11.8, "asymmetry": 0.53}}}, "structure": {"origin_choice": 2, "cell": {"a": 4.609, "b": 6.882, "c": 5.361}, "sites": [["Ca", "2a", 0.25, 0.25, 0.1689], ["Pd", "4e", 0.25, 0.044, 0.6506], ["Sn", "2b", 0.25, 0.75, 0.3115]], "relaxed_in": "r²SCAN", "starting_structure": "a calculated one from the Alexandria database"}, "ground_state": {"method": "r²SCAN", "program": "our DFT code", "energy_above_hull_meV_per_atom": 21, "magnetic_order": "none"}, "notes_on_the_results": {"notes": ["At Pd and Sn, a coarser mesh of k-points may change the gradient by up to a quarter, or by 0.04 × 10²¹ V/m² where it is small.", "The remaining notes are on the crystal's structure and ground state.", "The crystal lies 21 meV per atom above another structure of this formula, one built by analogy with a form of EuPd₂Ge, in space group Pna2_1."]}, "run_times": {"this_property": ["Our DFT code, r²SCAN single point with electric field gradients, 2 runs (8 atoms): 9 s (1,120 k-points) and 31 s (2,288 k-points) on 16 vCPUs."]}}